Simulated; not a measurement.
{"title": "B(C₂H₅)₃(g) → B(C₂H₅)₂* + C₂H₅*, at two top atoms that face each other across a trough (bare Al and bare N) on AlN(10-10)", "sort": "dissociative adsorption", "process": "epitaxy on AlN from the vapour, or its doping, pretreatment or contamination", "equation": "B(C₂H₅)₃(g) → B(C₂H₅)₂* + C₂H₅*", "surface": "AlN(10-10): the unreconstructed m-plane. It is clean. The site is two top atoms that face each other across a trough (Al and N), which are bare. In the equation, * marks a group on the surface.", "molecules": ["triethylborane"], "series": [{"series": "dissociative adsorption, as the reaction changes (crystal: AlN; face: (10-10); cover of the other sites: none; at two top atoms that face each other across a trough (bare Al and bare N))", "what_changes": "the reaction", "here": "B(C₂H₅)₃(g) → B(C₂H₅)₂* + C₂H₅*"}, {"series": "dissociative adsorption, as the crystal changes (reaction: B(C₂H₅)₃(g) → B(C₂H₅)₂* + C₂H₅*; face: (10-10); cover of the other sites: none; site: two top atoms that face each other across a trough)", "what_changes": "the crystal", "here": "AlN, at two top atoms that face each other across a trough (bare Al and bare N)"}, {"series": "dissociative adsorption, as the site changes (reaction: B(C₂H₅)₃(g) → B(C₂H₅)₂* + C₂H₅*; crystal: AlN; face: (10-10); cover of the other sites: none)", "what_changes": "the site", "here": "at two top atoms that face each other across a trough (bare Al and bare N)"}], "method": {"slab": "The slab has 6 atomic layers, and was built at the bulk's r²SCAN+rVV10 lattice constants. Its lowest two layers are held, as is the underside's ending of H. The top's reconstruction and cover were chosen, and weren't tested against others. For this record DFT relaxed all but the 48 held atoms of the slab's 112 (Al₄₈N₄₈H₁₆), in a periodic cell of 12.42 by 9.95 Å at 90° (1.23 nm²) that is 25 Å high. Any DFT that went into making the slab beforehand, as for its lattice constants, was done in our DFT code, another plane-wave PAW code.", "dft": "Plane-wave PAW DFT in VASP 6.6.1, with a cutoff of 500 eV, a 2×2 mesh of k-points shifted from Γ by 0.5 and 0.5 of a step, Gaussian smearing of 0.02 eV and a dipole correction. Each gas is one molecule in a box, at the same cutoff. The PAW datasets are VASP's Al, B_GW, C_GW_new, H_GW and N_GW_new, whose projectors are applied in real space on slabs. Structures were converged on r²SCAN+rVV10's own forces, to 0.03 eV/Å unless a doubt says otherwise, by our optimiser, in which a learned potential only chooses the next point. Each energy is then a single point from a fresh start, with its total moment held at a whole number. Where a closed shell on a slab had orbitals that polarise easily, or a narrow gap, a start with opposed moments was tried too, and a triplet if that won, if the gap was narrow or, in r²SCAN+rVV10, if one atom had filled and empty levels close together. A molecule with a small gap was tried at other total moments. Other methods began from r²SCAN+rVV10's moments, and on a slab kept an open shell's total. The lowest state is given, and that search can miss a lower one. The values in HSE06-D3(BJ), rev-vdW-DF2 and RPBE are such single points on r²SCAN+rVV10's structures, and not those methods' own minima or saddles. RPBE has no dispersion term, so can put a state that dispersion binds, as it does a large adsorbed molecule, far too high. Short launches in RPBE start each run, seed its spins, and print the charges of r²SCAN+rVV10's orbitals, which they then hold still. Their energies and forces, of which VASP can warn, aren't used.", "search": "Paths were searched with the potential PET-MAD (PET-MAD-S 1.6, learned from r²SCAN without spin), with D3(BJ) added. From 2 choices of reacting atoms it relaxed 122 poses with the bonds half made, tried to climb from 17 of them to saddles, and drove the bonds from 10 other starts, and found 17 paths, repeats included. The choices were of these sorts: B(C₂H₅)₂ goes to the Al atom and C₂H₅ to the N atom; B(C₂H₅)₂ goes to the N atom and C₂H₅ to the Al atom. 3 of the lowest paths were then tried in DFT. The record gives one that runs downhill from the gas if there is one, and otherwise the lowest, preferring those without side reactions. Each saddle has a negative curvature in DFT, and was followed down on both sides. A lower path, or another reaction altogether, may exist. Any barrier between the gas and the path's start wasn't searched for in DFT.", "zero_point_terms": "They are harmonic, from the vibrations of 15 atoms at and around the reacting bonds, with all the others held. Each is for r²SCAN+rVV10's own states, and needn't suit a method whose value is between others. None is given for a value whose free molecule isn't wholly among those atoms. DFT's are from central differences of 0.03 Å, which soften the turning of an X–H, so that a free H₂'s or HF's reads up to about 200i cm⁻¹. "}, "known_errors": ["This sort of step missed our check against measurements. Against 3 measured activation energies of hydrides' and HCl's sticking on Si(001) and Ge(001), with zero-point terms added and the lowest of our mechanisms for each, r²SCAN+rVV10 was off by 0.33 eV on average (98% of their mean size), and too low in each. On the same structures the error was 0.26 eV (77%) in HSE06-D3(BJ), 0.21 eV (62%) in rev-vdW-DF2, 0.19 eV (57%) in RPBE. An apparent activation energy of sticking is only a rough measure of the saddle's energy from the gas. These checks, and any counts of repeated searches, are from calculations in our DFT code, another code. On our DFT code's structures for 81 cases, VASP's barriers and energies differed from that code's by a mean 0.016 eV in r²SCAN+rVV10 (1.4% of their mean size), by 0.009 eV or less in HSE06-D3(BJ) and RPBE (under 1%), and by 0.031 eV in rev-vdW-DF2 (3%). In the 38 quickest of 64 cases that were repeated whole, r²SCAN+rVV10's values differed by a median 0.013 eV (1%). But three of those searches ended with another path or site, and had values up to fourfold, or 1.5 eV, apart.", "In 94 random steps of this kind, a second search with two to four times the tries found a path more than 0.1 eV lower, or one with no barrier, in 6, where barriers averaged 1.0 eV. Six slower ones hadn't ended, and neither search can find a mechanism that wasn't among its routes.", "In our DFT code, a finer k-mesh moved barriers and reaction energies by under 0.01 eV on average (under 1%), and by 0.17 eV at most.", "Energies are electronic ones, extrapolated to no smearing, with no zero-point, thermal or entropy terms and no spin–orbit coupling. They hold for this slab and coverage, and the slab's size wasn't varied for this case."], "reacting_bonds": {"site_and_mechanism": "B(C₂H₅)₂ goes to the N atom and C₂H₅ to the Al atom", "bonds_to_form": ["B113–N14", "C114–Al2"], "bonds_to_break": ["B113–C114"]}, "outcome": "One saddle was found on the path.", "values": [{"quantity": "barrier", "definition": "The energy of the saddle less that of the path's start.", "eV": {"r²SCAN+rVV10": 0.3, "HSE06-D3(BJ)": 0.35, "rev-vdW-DF2": 0.3, "RPBE": 0.27}, "agreement": "The slab's 3 methods with dispersion span 0.05 eV, or 17% of r²SCAN+rVV10's value.", "zero_point_term_to_add_eV": {"r²SCAN+rVV10": -0.04}}, {"quantity": "saddle's energy from the gas", "definition": "The energy of the saddle less that of the reactants apart. It's negative where the saddle lies below the gas's level.", "eV": {"r²SCAN+rVV10": -1.67, "HSE06-D3(BJ)": -1.92, "rev-vdW-DF2": -1.5, "RPBE": 0.41}, "agreement": "The slab's 3 methods with dispersion agree on the sign, and span 0.42 eV, or 25% of r²SCAN+rVV10's value. RPBE, without dispersion, has the opposite sign to r²SCAN+rVV10."}, {"quantity": "reverse barrier", "definition": "The energy of the saddle less that of the path's end.", "eV": {"r²SCAN+rVV10": 0.26, "HSE06-D3(BJ)": 0.27, "rev-vdW-DF2": 0.23, "RPBE": 0.36}, "agreement": "The slab's 3 methods with dispersion span 0.04 eV, or 15% of r²SCAN+rVV10's value.", "zero_point_term_to_add_eV": {"r²SCAN+rVV10": -0.01}}, {"quantity": "largest rise", "definition": "Each method's own largest rise from one state to a later one, between the reactants and the products, among the states that it calculated. In r²SCAN+rVV10 it's from the path's start to the saddle.", "eV": {"r²SCAN+rVV10": 0.3, "HSE06-D3(BJ)": 0.35, "rev-vdW-DF2": 0.3, "RPBE": 0.41}, "agreement": "The slab's 3 methods with dispersion span 0.05 eV, or 17% of r²SCAN+rVV10's value.", "zero_point_term_to_add_eV": {"r²SCAN+rVV10": -0.04}}, {"quantity": "adsorption energy", "definition": "The energy of the path's start less that of the reactants apart. It's negative where the gas binds. In that state N14–B113 formed already, though none of the step's bonds has parted. Only places near the reacting sites were searched.", "eV": {"r²SCAN+rVV10": -1.97, "HSE06-D3(BJ)": -2.27, "rev-vdW-DF2": -1.8, "RPBE": 0.13}, "agreement": "The slab's 3 methods with dispersion agree on the sign, and span 0.47 eV, or 24% of r²SCAN+rVV10's value. RPBE, without dispersion, has the opposite sign to r²SCAN+rVV10."}, {"quantity": "reaction energy", "definition": "The energy of the path's end less that of the reactants apart. It's negative where the step releases energy. The product is the minimum in which this path ends, and may not be the lowest.", "eV": {"r²SCAN+rVV10": -1.93, "HSE06-D3(BJ)": -2.18, "rev-vdW-DF2": -1.73, "RPBE": 0.05}, "agreement": "The slab's 3 methods with dispersion agree on the sign, and span 0.45 eV, or 23% of r²SCAN+rVV10's value. RPBE, without dispersion, has the opposite sign to r²SCAN+rVV10."}], "rate_constants": {"about": "log₁₀ of rates in s⁻¹ over one saddle at one site, by harmonic transition-state theory. Each takes its method's energies, and r²SCAN+rVV10's quantum vibrations of the atoms that the zero-point terms cover, with those under 50 cm⁻¹ raised to that. The spread is that of the methods with dispersion. It isn't the whole error, since tunnelling, other paths, anharmonic motion and the other atoms' entropy are left out. None is given where a barrier is too low for the theory, or from a molecule that the method binds by under 3kT. They haven't been checked against measurements, and aren't rates of growth or etching.", "tables": [{"of": "From the path's start over the saddle. The molecule can desorb instead, so this doesn't rank gases by how readily they react.", "rates": [{"celsius": 1100, "log10_per_second": {"r²SCAN+rVV10": 12.3, "HSE06-D3(BJ)": 12.1, "rev-vdW-DF2": 12.3, "RPBE": null}, "spread_in_decades": 0.2}, {"celsius": 1350, "log10_per_second": {"r²SCAN+rVV10": 12.4, "HSE06-D3(BJ)": 12.3, "rev-vdW-DF2": 12.5, "RPBE": null}, "spread_in_decades": 0.2}, {"celsius": 1600, "log10_per_second": {"r²SCAN+rVV10": 12.6, "HSE06-D3(BJ)": 12.4, "rev-vdW-DF2": 12.6, "RPBE": null}, "spread_in_decades": 0.2}]}, {"of": "Backwards from the path's end over the saddle.", "rates": [{"celsius": 1100, "log10_per_second": {"r²SCAN+rVV10": 11.8, "HSE06-D3(BJ)": 11.8, "rev-vdW-DF2": 11.9, "RPBE": 11.5}, "spread_in_decades": 0.1}, {"celsius": 1350, "log10_per_second": {"r²SCAN+rVV10": 12.0, "HSE06-D3(BJ)": 12.0, "rev-vdW-DF2": 12.1, "RPBE": 11.7}, "spread_in_decades": 0.1}, {"celsius": 1600, "log10_per_second": {"r²SCAN+rVV10": 12.1, "HSE06-D3(BJ)": 12.1, "rev-vdW-DF2": 12.2, "RPBE": 11.8}, "spread_in_decades": 0.1}]}]}, "notes": ["HSE06-D3(BJ)'s exact exchange is on VASP's coarser grid (PRECFOCK = Fast). "], "states": {"about": "All of these are r²SCAN+rVV10's, unless a key names another method. An atom's number is its place in the cell, and a bonded neighbour is any atom within about 1.3 times the sum of the covalent radii, which at a saddle can be a mere contact. Energies count from the surface before the step, with any arriving gas far away. An imaginary wavenumber is from DFT's curvature along a direction that the optimiser's model gave, so its size is roughly a lower limit. Stiff vibrations are the harmonic ones above 1300 cm⁻¹, of the atoms around the reacting bonds alone. A slab's gap and edges are those of the whole thin slab at its k-points, surface states and underside included, so they aren't the material's own. Those points omit Γ, so they can overstate even the slab's gap, and serve only to compare states. Where a molecule has no bound empty level, its LUMO is a state of its box. The dipole is the whole cell's, and is positive where its positive end is on top. Bader's charges are from VASP's smooth valence density, in basins that critic2 found, and in tests lay up to 0.23 e from those of our DFT code (about 6% of Si's, and 10% of H's). ", "in_order": [{"state": "the surface before the step", "is": "a minimum", "bonded_neighbours_Å": {"Al2": "N6 1.76, N22 1.84, N23 1.84", "N14": "Al10 1.76, Al18 1.83, Al19 1.83"}, "bader_charges_e": {"Al2": 2.33, "N14": -2.32}, "gap_eV": {"r²SCAN+rVV10": 3.42, "HSE06-D3(BJ)": 4.17}, "band_edges_from_the_vacuum_eV": {"r²SCAN+rVV10": {"highest_filled": -5.84, "lowest_empty": -2.42}, "HSE06-D3(BJ)": {"highest_filled": -6.33, "lowest_empty": -2.16}}, "dipole_e_Å": 0.96}, {"state": "the arriving gas", "is": "a molecule of BC₆H₁₅", "lengths_Å": {"B113–C114": 1.57}, "stiff_vibrations_per_cm": [1466, 2998, 3042], "bonded_neighbours_Å": {"B113": "C128 1.57, C121 1.57, C114 1.57", "C114": "H119 1.10, H120 1.10, C115 1.54, B113 1.57"}, "bader_charges_e": {"B113": 2.0, "C114": -0.56}, "homo_lumo_gap_eV": {"r²SCAN+rVV10": 5.9, "HSE06-D3(BJ)": 6.75}}, {"state": "the path's start", "is": "a minimum", "energy_eV": -1.97, "lengths_Å": {"B113–N14": 1.67, "C114–Al2": 2.6, "B113–C114": 1.69}, "stiff_vibrations_per_cm": [1527, 2725, 3005], "bonded_neighbours_Å": {"Al2": "N6 1.78, N22 1.85, N23 1.85, H120 1.90", "N14": "B113 1.67, Al10 1.85, Al19 1.89, Al18 1.91", "B113": "C128 1.64, C121 1.67, C114 1.69, N14 1.67", "C114": "H119 1.10, H120 1.13, C115 1.54, B113 1.69"}, "bader_charges_e": {"Al2": 2.37, "N14": -2.32, "B113": 1.97, "C114": -0.49, "sum over the atoms from the gas": -0.25}, "gap_eV": {"r²SCAN+rVV10": 3.34, "HSE06-D3(BJ)": 4.12}, "dipole_e_Å": 1.35, "other_bonds_since_the_reactants": "Al1–C115, Al2–H120, Al10–C129 and Al10–H131 formed"}, {"state": "the saddle", "is": "a saddle", "energy_eV": -1.67, "lengths_Å": {"B113–N14": 1.55, "C114–Al2": 2.14, "B113–C114": 2.21}, "angles_deg": {"C114–B113–N14": 115, "B113–C114–Al2": 88}, "imaginary_wavenumber_per_cm": 234, "stiff_vibrations_per_cm": [1439, 2900, 3127], "bonded_neighbours_Å": {"Al2": "N6 1.82, N22 1.89, N23 1.91, C114 2.14", "N14": "B113 1.55, Al10 1.86, Al19 1.91, Al18 1.95", "B113": "N14 1.55, C128 1.62, C121 1.64", "C114": "H119 1.09, H120 1.11, C115 1.54, Al2 2.14"}, "bader_charges_e": {"Al2": 2.38, "N14": -2.36, "B113": 1.96, "C114": -0.62, "sum over the atoms from the gas": -0.18}, "gap_eV": {"r²SCAN+rVV10": 3.01, "HSE06-D3(BJ)": 3.79}, "dipole_e_Å": 1.44, "other_bonds_since_the_reactants": "Al1–C115 and Al10–H131 formed"}, {"state": "the path's end", "is": "a minimum", "energy_eV": -1.93, "lengths_Å": {"B113–N14": 1.47, "C114–Al2": 2.05, "B113–C114": 2.97}, "stiff_vibrations_per_cm": [1435, 2993, 3080], "bonded_neighbours_Å": {"Al2": "N6 1.83, N22 1.93, N23 1.98, C114 2.05", "N14": "B113 1.47, Al10 1.89, Al19 1.93, Al18 2.01", "B113": "N14 1.47, C128 1.60, C121 1.61", "C114": "H119 1.09, H120 1.10, C115 1.54, Al2 2.05"}, "bader_charges_e": {"Al2": 2.37, "N14": -2.36, "B113": 2.04, "C114": -0.47, "sum over the atoms from the gas": -0.17}, "gap_eV": {"r²SCAN+rVV10": 2.87, "HSE06-D3(BJ)": 3.64}, "dipole_e_Å": 1.43, "other_bonds_since_the_reactants": "Al1–C115 and Al10–H131 formed"}]}, "structures": {"about": "Positions in Å of the reacting groups and the atoms that hold them, with the vacuum along +z. The slab is periodic in its plane, so two bonded atoms may be printed a cell apart. The minima and saddles are r²SCAN+rVV10's.", "the path's start": "Al1 1.58 2.58 13.60; Al2 4.63 2.57 13.58; N6 4.65 4.34 13.72; Al10 4.66 -2.40 13.65; N14 4.67 -0.56 13.85; Al18 3.09 -0.03 12.92; Al19 6.23 -0.03 12.92; N22 3.10 1.85 12.84; N23 6.19 1.86 12.88; B113 4.67 -0.02 15.43; C114 3.88 1.43 15.79; C115 2.35 1.61 15.80; H116 2.06 2.68 15.77; H117 1.84 0.97 15.05; H118 1.92 1.24 16.74; H119 4.20 1.55 16.84; H120 4.33 2.40 15.45; C121 6.16 0.20 16.15; C122 7.07 1.42 15.91; H123 7.74 1.63 16.76; H124 7.75 1.15 15.08; H125 6.52 2.36 15.74; H126 5.92 0.22 17.22; H127 6.81 -0.68 16.02; C128 3.93 -1.21 16.29; C129 4.56 -2.59 16.06; H130 4.49 -3.28 16.91; H131 4.03 -3.24 15.31; H132 5.64 -2.55 15.83; H133 4.00 -0.99 17.37; H134 2.86 -1.26 16.06", "the saddle": "Al1 1.57 2.59 13.58; Al2 4.60 2.51 13.78; N6 4.65 4.32 13.73; Al10 4.66 -2.41 13.59; N14 4.70 -0.57 13.85; Al18 3.08 -0.01 12.92; Al19 6.26 -0.01 12.89; N22 3.09 1.85 12.84; N23 6.17 1.86 12.90; B113 4.81 -0.10 15.32; C114 3.95 1.90 15.72; C115 2.41 1.89 15.83; H116 2.00 2.90 15.62; H117 1.93 1.09 15.23; H118 2.05 1.69 16.84; H119 4.36 1.50 16.65; H120 4.27 2.96 15.82; C121 6.21 0.18 16.11; C122 7.13 1.40 15.91; H123 7.77 1.57 16.78; H124 7.83 1.14 15.09; H125 6.58 2.34 15.75; H126 5.92 0.20 17.17; H127 6.85 -0.70 16.00; C128 3.82 -0.96 16.27; C129 4.31 -2.41 16.33; H130 3.78 -3.01 17.08; H131 4.12 -3.04 15.42; H132 5.38 -2.50 16.55; H133 3.81 -0.58 17.29; H134 2.79 -0.95 15.91", "the path's end": "Al1 1.58 2.59 13.60; Al2 4.56 2.61 13.87; N6 4.64 4.42 13.69; Al10 4.65 -2.54 13.57; N14 4.74 -0.68 13.88; Al18 3.09 -0.02 12.94; Al19 6.26 -0.01 12.91; N22 3.11 1.85 12.86; N23 6.14 1.87 12.94; B113 4.93 -0.59 15.33; C114 3.91 2.17 15.76; C115 2.38 2.10 15.88; H116 1.91 3.07 15.63; H117 1.95 1.26 15.28; H118 2.01 1.88 16.89; H119 4.30 1.30 16.29; H120 4.25 3.02 16.36; C121 6.17 -0.04 16.21; C122 7.04 1.21 15.99; H123 7.68 1.39 16.86; H124 7.72 1.01 15.15; H125 6.43 2.11 15.85; H126 5.78 0.02 17.23; H127 6.86 -0.90 16.23; C128 3.97 -1.53 16.20; C129 4.50 -2.98 16.16; H130 3.92 -3.65 16.80; H131 4.44 -3.58 15.21; H132 5.55 -3.05 16.47; H133 3.92 -1.24 17.25; H134 2.94 -1.50 15.82"}, "run_times": ["relaxations with the learned potential PET-MAD and D3(BJ) (112 atoms): 27 s on 8 vCPUs (Intel Xeon).", "search for the step's paths with the learned potential PET-MAD and D3(BJ) (134 atoms): 4,348 s on 16 vCPUs (AMD EPYC).", "r²SCAN+rVV10 relaxation in VASP, with the learned potential PET-MAD choosing the steps, 4 runs (112 to 134 atoms): 509 to 785 s each on 32 vCPUs (AMD EPYC).", "r²SCAN+rVV10 single point in VASP, after a rough start in RPBE, 7 runs (112 to 134 atoms): 318 to 469 s each on 32 vCPUs (AMD EPYC, Intel Xeon).", "r²SCAN+rVV10 relaxation of a molecule in VASP, with the learned potential PET-MAD choosing the steps (22 atoms): 557 s on 8 vCPUs (AMD EPYC).", "r²SCAN+rVV10 single point of a molecule in VASP, after a rough start in RPBE (22 atoms): 169 s on 8 vCPUs (AMD EPYC).", "r²SCAN+rVV10 search for saddles and their ends in VASP, with the learned potential PET-MAD choosing the steps (134 atoms): 7,262 s on 32 vCPUs (AMD EPYC).", "rev-vdW-DF2 single point of a molecule in VASP, after a rough start in RPBE (22 atoms): 82 s on 8 vCPUs (AMD EPYC).", "RPBE single point of a molecule in VASP, after a rough start in RPBE (22 atoms): 58 s on 8 vCPUs (AMD EPYC).", "HSE06-D3(BJ) single point of a molecule in VASP, after a rough start in RPBE (22 atoms): 82 s on 8 vCPUs (AMD EPYC).", "rev-vdW-DF2 single point in VASP, after a rough start in RPBE, 4 runs (112 to 134 atoms): 254 to 349 s each on 16 vCPUs (AMD EPYC).", "RPBE single point in VASP, after a rough start in RPBE, 4 runs (112 to 134 atoms): 307 to 379 s each on 16 vCPUs (AMD EPYC).", "HSE06-D3(BJ) single point in VASP, after a rough start in RPBE, 4 runs (112 to 134 atoms): 1,467 to 2,506 s each on 32 vCPUs (AMD EPYC, Intel Xeon).", "r²SCAN+rVV10 force constants by finite differences in VASP, 4 runs (112 to 134 atoms): 4,051 to 13,525 s each on 32 vCPUs (AMD EPYC).", "r²SCAN+rVV10 force constants by finite differences in VASP (22 atoms): 3,122 s on 8 vCPUs (AMD EPYC)."]}